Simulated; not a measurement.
{"formula": "SrAs2S4", "space_group": "Cc", "property": "orbital make-up of the electronic states", "method": {"name": "r²SCAN+rVV10, with Löwdin's projections of the states", "program": "our DFT code", "known_error": "In our tests on 61 crystals, our DFT code and VASP agreed within 0.05 eV on a centre and 1 point on a share nine times in ten, but another choice of orbitals often changes a share by 10 to 60% of itself, and typically moves a centre by 0.1 eV, or by 0.3 for an early metal's d and 0.7 for a metal's p."}, "notes": ["Our DFT code projects the states on free atoms' orbitals, made orthogonal by Löwdin's method, and our own script averages over energy, so counts and shares are approximate.", "A shell's centre is the mean energy of the middle 80% of its filled states, over all its element's atoms, and its marks are the means around their 10% and 90% points. Its count includes its share of the bonds, so a formally empty shell has one too.", "Energies are from the valence-band top, and states are counted down to −17 eV. A shell may have gaps between its marks, so its centre is a mean and needn't be a level. Weight in a distant band can pull a mark far out, and the centre too.", "The shares of the highest filled and the lowest empty state are means over any states that are degenerate with them. Those within 0.3 eV can differ, since a flatter band nearby can outweigh that state.", "The rest of the states lies in shells that aren't named, such as most elements' outer s, or in no orbital, as between the atoms. Most metals' empty p shells aren't projected on, so their neighbours' counts and shares take in part of that weight.", "The empty d shell of Sr is projected on for the shares, and not for the counts.", "The d shell of Sr is wide enough to take in part of the neighbours' states, so its weight in the filled states can be too high.", "The remaining notes are on the crystal's structure and ground state.", "The gap in r²SCAN+rVV10 is typically 20 to 30% too narrow, by our tests."], "structure": {"cell": {"a": 11.285, "b": 9.164, "c": 8.833, "beta": 128.68}, "sites": [["Sr", "4a", 0, 0.1229, 0], ["As", "4a", 0.0157, 0.4831, 0.2324], ["As", "4a", 0.2811, 0.2436, 0.8323], ["S", "4a", 0.1671, 0.4025, 0.1726], ["S", "4a", 0.2795, 0.0064, 0.9167], ["S", "4a", 0.4317, 0.3527, 0.1172], ["S", "4a", 0.472, 0.2421, 0.7958]], "relaxed_in": "r²SCAN+rVV10", "starting_structure": "a calculated one from the Alexandria database"}, "values": {"filled_shells": {"As 4s": {"electrons_per_atom": 1.8, "centre_eV": -10.31, "lower_mark_eV": -15.0, "upper_mark_eV": -2.0}, "As 4p": {"electrons_per_atom": 2.7, "centre_eV": null, "lower_mark_eV": null, "upper_mark_eV": -1.5}, "S 3p": {"electrons_per_atom": 4.7, "centre_eV": -2.53, "lower_mark_eV": -5.9, "upper_mark_eV": -0.7}}, "shares_within_0.3_eV_of_the_valence_band_top_percent": {"S 3p": 77, "As 4p": 10, "As 4s": 9, "Sr 4d": 2, "the rest": 2}, "shares_within_0.3_eV_of_the_conduction_band_bottom_percent": {"As 4p": 43, "S 3p": 30, "Sr 4d": 9, "As 4s": 4, "the rest": 14}, "shares_of_the_highest_filled_state_percent": {"S 3p": 79, "As 4s": 9, "As 4p": 9, "Sr 4d": 1, "the rest": 2}, "shares_of_the_lowest_empty_state_percent": {"As 4p": 42, "S 3p": 29, "Sr 4d": 12, "As 4s": 4, "the rest": 14}}, "ground_state": {"method": "r²SCAN+rVV10", "program": "our DFT code", "energy_above_hull_meV_per_atom": 85, "magnetic_order": "none"}, "notes_on_the_results": {"notes": ["Part of As 4p lies far down, among the s bands, which pull its lower mark down to −12.3 eV, and can pull its centre too, which comes out at −4.69 eV, so neither is given as a value.", "The remaining notes are on the crystal's structure and ground state.", "Another structure of this formula, one from the Materials Project in space group P1, lies 19 meV per atom below the crystal."]}, "run_times": {"this_property": ["Our DFT code, r²SCAN+rVV10 single point with density of states, 2 runs (14 atoms, 4×4×4 k-mesh, 9×9×9 k-mesh for the density of states): 1.8 to 3.0 min each on 16 vCPUs (Intel Xeon).", "Of these, the runs added for the analysis of the shells (methods run: r²SCAN+rVV10) used 48 vCPU-minutes.", "Of these, the runs added for the analysis of the band edges (methods run: r²SCAN+rVV10) used 29 vCPU-minutes.", "A calculation may also rest on runs that weren't added for it."]}}